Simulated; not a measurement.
{"formula": "TiIrZn", "space_group": "P-3m1", "property": "Bader charges", "method": {"name": "r²SCAN, with Bader's analysis of the density", "program": "our DFT code", "known_error": "In our tests on over 100 crystals, our DFT code's and VASP's mean charges of an element differed by 0.01 e in the median, and by about 0.3 e at most, in perchlorates, where our DFT code's match a calculation with all the electrons."}, "notes": ["Sites are numbered by element in the order of the structure's list, and are given only where an element's atoms differ by 0.05 e or more.", "A Bader charge is not an oxidation state: in a salt it's usually smaller, and in an alloy it also counts how the atoms share the space.", "Our own script averages the atoms' charges, and gives any maximum of the density on a bond between two like atoms of a non-metal or metalloid to those atoms.", "Electrons between the atoms, as in an electride, count as an atom's unless the density has a maximum there.", "The values leave out spin–orbit coupling."], "structure": {"cell": {"a": 4.361, "c": 5.295}, "sites": [["Ti", "2d", "1/3", "2/3", 0.1845], ["Ir", "2d", "1/3", "2/3", 0.6981], ["Zn", "1a", 0, 0, 0], ["Zn", "1b", 0, 0, 0.5]], "relaxed_in": "r²SCAN", "starting_structure": "a calculated one from the Open Quantum Materials Database"}, "values": {"mean_charges_e": {"Ti": 1.52, "Ir": -1.68, "Zn": 0.16}, "charges_of_unlike_sites_e": {"Zn1": 0.02, "Zn2": 0.3}, "mean_basin_volumes_Å3": {"Ti": 9.1, "Ir": 22.2, "Zn": 12.3}}, "ground_state": {"method": "r²SCAN", "program": "our DFT code", "energy_above_hull_meV_per_atom": 0, "magnetic_order": "none"}, "run_times": {"this_property": ["Our DFT code, r²SCAN single point with Bader charges (6 atoms, 1,152 k-points): 20 s on 4 vCPUs (AMD EPYC)."]}}